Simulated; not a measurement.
{"formula": "AgZn2InS4", "space_group": "I-42m", "property": "second-order optical susceptibility", "method": {"name": "r²SCAN perturbation theory to third order, for the electrons at low frequency with the ions held", "program": "The DFT code, with our own scripts for the figures over directions", "known_error": "In our tests on 17 crystals with gaps over 1.5 eV in r²SCAN, a main entry was typically 15% from the one measured with infrared light and at worst 3 times it, in NaNO₂, and small entries were far rougher."}, "notes": ["The response has local fields but no excitons, and keeps r²SCAN's own gap, which is about 1.5 eV on its k-mesh, though a mesh can miss the band edges.", "d is half of χ⁽²⁾, in Voigt's notation with x, y and z along a, b and c. Symmetry, and Kleinman's at low frequency, gives the entries that aren't listed, and all change sign in the inverted crystal.", "A powder's d is Kurtz and Perry's root mean square over orientations, which ignores phase matching. The largest d is a size, without its sign.", "Miller's ratio is the powder's d over the cube of the mean linear susceptibility.", "A direction in square brackets is a lattice vector's.", "The remaining notes are on the crystal's structure and ground state.", "r²SCAN puts Cu's and Ag's filled d levels too high, so such a compound's gap is typically 0.6 to 1.1 eV too narrow, and can close."], "values": {"powder_d_pm_per_V": 11.0, "largest_d_with_pump_and_harmonic_polarised_alike_pm_per_V": 15.0, "light_polarised_for_that_d": "along [221]", "d_pm_per_V": {"d14": -13.0}, "refractive_indices_for_light_polarised": {"across c": 2.44, "along c": 2.464}, "miller_ratio_pm_per_V": 0.088}, "structure": {"cell": {"a": 5.588, "c": 11.236}, "sites": [["Ag", "2a", 0, 0, 0], ["Zn", "4d", 0, 0.5, 0.25], ["In", "2b", 0, 0, 0.5], ["S", "8i", 0.2455, 0.2455, 0.3637]], "relaxed_in": "r²SCAN", "starting_structure": "a calculated one, made by putting other elements into a structure from the Materials Project or the Crystallography Open Database and relaxing it with the learned potential PET-OMat"}, "ground_state": {"method": "r²SCAN", "program": "dft", "energy_above_hull_meV_per_atom": 18, "magnetic_order": "none"}, "run_times": {"this_property": ["r²SCAN DFPT Raman tensors and χ⁽²⁾ with their ground state (8 atoms, 4×4×4 k-mesh, 8×8×8 k-mesh for the density and further k-points of its own for the field's response): 2.5 min on 16 vCPUs (AMD EPYC)."]}}